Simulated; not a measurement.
{"subject": "Diffusion of Zr along the coincidence interface of Cu(111) with O-terminated α-quartz SiO2(0001)", "series": ["Solutes and the host's own atoms diffusing along the coincidence interface of Cu(111) with O-terminated α-quartz SiO2(0001), in which the moving element changes", "Diffusion of Zr along interfaces of Cu (fcc), in which the liner or cap changes"], "method": "Plane-wave PAW r²SCAN, at a cutoff of 540 eV, with no spin–orbit coupling, zero-point energy, tunnelling or entropy. The periodic cell has 138 sites and one defect, 8.8 Å from its images. Its size is fixed, as are the atoms at its second interface, 14.3 Å away through the Cu and 10.8 Å on the other side. The perfect crystal's cell has 108 sites, and meshes that are about as dense. A learned potential proposed the defect's forms and the hops between them, some of several atoms at once, from 4.5 Å into the Cu, where heights are negative, to 1.0 Å beyond the interface. The guest wasn't tried on the sites of the SiO2 or inside that, where it may lie lower. An optimiser of ours then relaxed on r²SCAN's forces the forms that might be lowest, and the forms and saddles of the lowest routes, aiming at 0.03 eV/Å, on 6 k-points and with a Gaussian smearing of 0.25 eV. Those runs had no spin. It passed by those of the host's hops that the potential, corrected by the case's DFT results, put about 0.3 eV or more under their route's top. Hops in which atoms pass from site to site in a ring round the cell were left out. Each relaxed hop was traced from end to end, in steps that move no atom by more than about 1 Å, so a short one may have no points but its ends and its top. No frequencies were calculated. Each energy is a single point on 36 k-points, with a search for lower electronic states, extrapolated from a smearing of 0.15 eV. There the program solves a few k-points and interpolates to the rest, and the search's trials take a coarser mesh. The other methods are such single points on r²SCAN's deciding structures, on 36 k-points, scaled to their own volume of Cu: PBEsol (510 eV, lengths × 0.9964) and RPBE (510 eV, lengths × 1.0269). Lengths, charges and moments are r²SCAN's. A route is a chain of hops that carries Zr on without end, at least partly along the named direction, and its migration barrier is its highest point over that defect's lowest form. A guest and its vacancy or extra atom travel together, within about half the cell's width, so routes on which they part are left out. Each activation energy counts from the lowest state in its own cell, so where the interface binds the mover it can have a higher one than the crystal and still carry more. An activation energy adds the cost of forming that defect from the lowest state of Zr in the same cell, with the host's atoms taken from or given to the perfect crystal.", "known_errors": "In random cases without a gap, a second search, twice as hard and on another potential, changed the easiest direction's value by 0.03 eV on average (2% of the mean value), and by over 0.1 eV in 4 of 32, and the other direction's by 0.02 eV on average (1% of the mean value), and by over 0.1 eV in 3 of 32. In tests, mostly of metals' grain boundaries, a new search in a cell of about twice the area changed the easiest direction's value by 0.15 eV on average (8% of the mean value), and by over 0.1 eV in 7 of 12, and the other direction's by 0.13 eV on average (6% of the mean value), and by over 0.1 eV in 3 of 11. One ordered boundary or interface at 0 K isn't a real one, which is more disordered and has many routes.", "lab_check": "This sort missed its lab check, of activation energies along wires' interfaces. Differences between liners or caps were off by 0.39 eV, or 128% of their measured size. Real liners and caps are often amorphous, and ours are crystals.", "clean_interface": {"method": "r²SCAN", "surface_cells_of_wire_and_partner": [4, 1], "angle_between_their_shortest_lattice_vectors_deg": 0.0, "wire_strain_percent": 0, "partner_principal_strains_percent": [2.8, 2.8], "wire_thickness_A": 14.3, "partner_thickness_A": 10.9, "wire_atoms_in_a_full_layer": 12, "wire_atoms_added_at_the_interface": 3, "wires_outer_layers": [{"atoms": 3, "spacing_from_the_partners_first_layer_A": 0.12}, {"atoms": 12, "spacing_from_the_partners_first_layer_A": 2.1}], "pairs_across_the_interface": {"Cu-O": {"shortest_A": 1.81, "within_2.38_A": {"pairs_per_nm2": 18.1, "mean_A": 1.93}}, "Cu-Si": {"shortest_A": 2.73, "within_2.92_A": {"pairs_per_nm2": 9.0, "mean_A": 2.76}}}, "work_of_separation_J_m2": 4.25, "parted_face": "The faces keep the interface's own arrangement or number of atoms, so they aren't both perfect.", "work_of_adhesion_against_a_perfect_face_J_m2": 3.77, "work_of_parting_one_layer_within_the_wire_J_m2": 3.17, "bonds_that_the_partners_bare_face_formed_A": {"O-O": [1.61, 1.61, 1.61]}, "found_by": "learned potentials' searches over translations and the number of the wire's atoms, with the lowest forms relaxed in r²SCAN. The orientation and termination were chosen, and the interface was kept sharp."}, "doubts": ["Some of these results are doubtful; see the notes after them."], "in_the_perfect_crystal": [{"defect": "Zr on a site", "searched": {"PET-MAD": {"starts": 5, "forms": 1}, "r²SCAN": {"forms": 1}}, "forms": [{"form": "A", "Zr": {"neighbours_A": {"Cu": [2.63, 2.63, 2.63, 2.63, 2.63, 2.63, 2.63, 2.63, 2.63, 2.64, 2.64, 2.64]}, "next_atom_beyond_those_A": 3.56, "Voronoi_volume_A3": 12.9, "from_the_nearest_Cu_site_A": 0.0, "Bader_charge_e": 1.51}, "over_the_lowest_form_eV": {"r²SCAN": 0.0}}], "lowest_form_over_the_lowest_state_of_Zr_here_eV": {"r²SCAN": 0.0, "PBEsol": 0.0, "RPBE": 0.0}}, {"defect": "Zr in place of Cu, with one Cu vacancy", "searched": {"PET-MAD": {"starts": 20, "forms": 6, "paths": 9}, "r²SCAN": {"forms": 2, "paths": 2}}, "forms": [{"form": "A", "Zr": {"neighbours_A": {"Cu": [2.57, 2.57, 2.57, 2.57, 2.64, 2.64, 2.74, 2.74, 2.74, 2.74, 2.83]}, "next_atom_beyond_those_A": 3.25, "Voronoi_volume_A3": 14.6, "from_the_nearest_Cu_site_A": 0.35, "Bader_charge_e": 1.55}, "emptiest_Cu_site_before_it_was_emptied": {"neighbours_A": {"Cu": [2.53, 2.53, 2.53, 2.53, 2.53, 2.53, 2.53, 2.53, 2.53, 2.53, 2.53, 2.53]}, "next_atom_beyond_those_A": 3.58, "Voronoi_volume_A3": 11.4}, "nearest_atom_to_that_site_now_A": 2.18, "Zr_to_that_A": 2.18, "over_the_lowest_form_eV": {"r²SCAN": 0.0}}, {"form": "B", "Zr": {"neighbours_A": {"Cu": [2.62, 2.63, 2.63, 2.63, 2.63, 2.63, 2.63, 2.64, 2.64, 2.64, 2.65, 2.65]}, "next_atom_beyond_those_A": 3.54, "Voronoi_volume_A3": 12.9, "from_the_nearest_Cu_site_A": 0.03, "Bader_charge_e": 1.51}, "emptiest_Cu_site_before_it_was_emptied": {"neighbours_A": {"Cu": [2.53, 2.53, 2.53, 2.53, 2.53, 2.53, 2.53, 2.53, 2.53, 2.53, 2.53, 2.53]}, "next_atom_beyond_those_A": 3.58, "Voronoi_volume_A3": 11.4}, "nearest_atom_to_that_site_now_A": 2.42, "Zr_to_that_A": 4.36, "over_the_lowest_form_eV": {"r²SCAN": 0.24}}], "lowest_form_over_the_lowest_state_of_Zr_here_eV": {"r²SCAN": 0.86, "PBEsol": 0.96, "RPBE": 0.81}, "main_hops": [{"hop": 1, "between_forms": ["A", "A"], "atoms_that_move_A": [["Zr", 1.84]], "Zr_at_the_top": {"neighbours_A": {"Cu": [2.49, 2.49, 2.49, 2.49, 2.81, 2.81, 2.81, 2.81]}, "next_atom_beyond_those_A": 3.27, "Voronoi_volume_A3": 15.7, "Bader_charge_e": 1.59}, "top_over_its_two_ends_eV": {"r²SCAN": [0.28, 0.28]}, "top_over_the_lowest_form_eV": {"r²SCAN": 0.28}}, {"hop": 2, "between_forms": ["A", "B"], "atoms_that_move_A": [["Cu", 2.4]], "Cu_at_the_top": {"neighbours_A": {"Cu": [2.33, 2.34, 2.35, 2.35]}, "next_atom_beyond_those_A": 2.7, "Voronoi_volume_A3": 14.4, "Bader_charge_e": -0.0}, "top_over_its_two_ends_eV": {"r²SCAN": [0.7, 0.45]}, "top_over_the_lowest_form_eV": {"r²SCAN": 0.7}}], "lowest_route_in_any_direction": {"hops_in_a_repeat": 7, "repeat_A": 2.53, "highest_hop": 2, "migration_barrier_eV": {"r²SCAN": 0.7, "PBEsol": 0.71, "RPBE": 0.58}}}, {"defect": "Zr as an interstitial, or on a site beside an interstitial Cu atom", "not_calculated": "The learned potential put this defect's forms, and any routes that it found, over 1 eV above another's."}], "at_the_interface": [{"defect": "Zr on a site", "searched": {"PET-MAD": {"starts": 25, "forms": 9}, "r²SCAN": {"forms": 1}}, "forms": [{"form": "A", "Zr": {"height_A": 0.92, "neighbours_A": {"O": [1.92, 2.04, 2.1, 2.29], "Cu": [2.53]}, "next_atom_beyond_those_A": 2.88, "Voronoi_volume_A3": 12.7, "from_the_nearest_Cu_site_A": 1.38, "Bader_charge_e": 2.36}, "host_atoms_well_off_their_sites": 2, "over_the_lowest_form_eV": {"r²SCAN": 0.0}}]}, {"defect": "Zr in place of Cu, with one Cu vacancy", "searched": {"PET-MAD": {"starts": 256, "forms": 216, "paths": 387}, "r²SCAN": {"forms": 24, "paths": 17, "further_tops_looked_at": 14}}, "forms": [{"form": "A", "Zr": {"height_A": 0.89, "neighbours_A": {"O": [1.93, 1.99, 2.1, 2.27], "Cu": [2.49]}, "next_atom_beyond_those_A": 2.91, "Voronoi_volume_A3": 12.6, "from_the_nearest_Cu_site_A": 1.23, "Bader_charge_e": 2.38}, "emptiest_Cu_site_before_it_was_emptied": {"height_A": 0.73, "neighbours_A": {"O": [1.81, 1.82]}, "next_atom_beyond_those_A": 2.44, "Voronoi_volume_A3": 13.3}, "nearest_atom_to_that_site_now_A": 1.4, "Zr_to_that_A": 4.14, "host_atoms_well_off_their_sites": 1, "over_the_lowest_form_eV": {"r²SCAN": 0.0}}, {"form": "B", "Zr": {"height_A": 0.89, "neighbours_A": {"O": [1.91, 2.0, 2.1, 2.26], "Cu": [2.5]}, "next_atom_beyond_those_A": 2.92, "Voronoi_volume_A3": 12.5, "from_the_nearest_Cu_site_A": 1.07, "Bader_charge_e": 2.39}, "emptiest_Cu_site_before_it_was_emptied": {"height_A": 0.73, "neighbours_A": {"O": [1.81, 1.82]}, "next_atom_beyond_those_A": 2.44, "Voronoi_volume_A3": 13.3}, "nearest_atom_to_that_site_now_A": 1.27, "Zr_to_that_A": 4.33, "host_atoms_well_off_their_sites": 4, "over_the_lowest_form_eV": {"r²SCAN": 0.05}}, {"form": "C", "Zr": {"height_A": 0.93, "neighbours_A": {"O": [1.92, 2.08, 2.09, 2.26], "Cu": [2.5]}, "next_atom_beyond_those_A": 2.9, "Voronoi_volume_A3": 12.7, "from_the_nearest_Cu_site_A": 1.29, "Bader_charge_e": 2.35}, "emptiest_Cu_site_before_it_was_emptied": {"height_A": 0.73, "neighbours_A": {"O": [1.81, 1.82]}, "next_atom_beyond_those_A": 2.44, "Voronoi_volume_A3": 13.3}, "nearest_atom_to_that_site_now_A": 1.59, "Zr_to_that_A": 3.98, "over_the_lowest_form_eV": {"r²SCAN": 0.42}}, {"form": "D", "Zr": {"height_A": 1.07, "neighbours_A": {"O": [1.88, 2.16, 2.19, 2.35, 2.38], "Cu": [2.59]}, "next_atom_beyond_those_A": 2.91, "Voronoi_volume_A3": 12.2, "from_the_nearest_Cu_site_A": 1.43, "Bader_charge_e": 2.38}, "emptiest_Cu_site_before_it_was_emptied": {"height_A": 0.73, "neighbours_A": {"O": [1.81, 1.82]}, "next_atom_beyond_those_A": 2.44, "Voronoi_volume_A3": 13.3}, "nearest_atom_to_that_site_now_A": 1.64, "Zr_to_that_A": 3.77, "over_the_lowest_form_eV": {"r²SCAN": 0.79}}, {"form": "E", "Zr": {"height_A": 0.89, "neighbours_A": {"O": [1.89, 2.07, 2.11, 2.36], "Cu": [2.51]}, "next_atom_beyond_those_A": 3.01, "Voronoi_volume_A3": 12.9, "from_the_nearest_Cu_site_A": 1.32, "Bader_charge_e": 2.37}, "emptiest_Cu_site_before_it_was_emptied": {"height_A": -1.12, "neighbours_A": {"O": [2.05]}, "next_atom_beyond_those_A": 2.52, "Voronoi_volume_A3": 11.9}, "nearest_atom_to_that_site_now_A": 2.34, "Zr_to_that_A": 2.84, "host_atoms_well_off_their_sites": 3, "over_the_lowest_form_eV": {"r²SCAN": 1.27}}, {"form": "F", "Zr": {"height_A": 0.06, "neighbours_A": {"O": [1.99, 2.04, 2.24]}, "next_atom_beyond_those_A": 2.76, "Voronoi_volume_A3": 13.9, "from_the_nearest_Cu_site_A": 1.26, "Bader_charge_e": 2.17}, "emptiest_Cu_site_before_it_was_emptied": {"height_A": 0.73, "neighbours_A": {"O": [1.81, 1.82]}, "next_atom_beyond_those_A": 2.44, "Voronoi_volume_A3": 13.3}, "nearest_atom_to_that_site_now_A": 1.36, "Zr_to_that_A": 3.11, "host_atoms_well_off_their_sites": 3, "over_the_lowest_form_eV": {"r²SCAN": 1.89}}], "lowest_form_over_the_lowest_state_of_Zr_here_eV": {"r²SCAN": 0.0, "PBEsol": 0.0, "RPBE": 0.0}, "main_hops": [{"hop": 1, "between_forms": ["E", "F"], "atoms_that_move_A": [["Zr", 1.98], ["O", 1.07], ["O", 1.03]], "Zr_at_the_top": {"height_A": 0.4, "neighbours_A": {"O": [1.96, 2.04, 2.19]}, "next_atom_beyond_those_A": 2.64, "Voronoi_volume_A3": 14.2, "Bader_charge_e": 2.32}, "top_over_its_two_ends_eV": {"r²SCAN": [1.23, 0.61]}, "top_over_the_lowest_form_eV": {"r²SCAN": 2.5}}, {"hop": 2, "between_forms": ["D", "C"], "atoms_that_move_A": [["Zr", 2.8], ["O", 0.83]], "Zr_at_the_top": {"height_A": 0.82, "neighbours_A": {"O": [2.04, 2.1, 2.15, 2.29]}, "next_atom_beyond_those_A": 2.6, "Voronoi_volume_A3": 12.1, "Bader_charge_e": 2.33}, "top_over_its_two_ends_eV": {"r²SCAN": [2.1, 2.48]}, "top_over_the_lowest_form_eV": {"r²SCAN": 2.9}}], "lowest_route_along_[-101]": {"hops_in_a_repeat": 9, "repeat_A": {"[-101]": 5.06, "[1-21]": 0.0}, "highest_hop": 1, "migration_barrier_eV": {"r²SCAN": 2.5, "PBEsol": 2.5, "RPBE": 2.57}}, "lowest_route_along_[1-21]": {"hops_in_a_repeat": 9, "repeat_A": {"[-101]": 2.53, "[1-21]": 4.38}, "highest_hop": 2, "migration_barrier_eV": {"r²SCAN": 2.9, "PBEsol": 2.64, "RPBE": 2.9}}}, {"defect": "Zr as an interstitial, or on a site beside an interstitial Cu atom", "searched": {"PET-MAD": {"starts": 203, "forms": 76, "paths": 334}, "r²SCAN": {"forms": 11, "paths": 8, "further_tops_looked_at": 12}}, "forms": [{"form": "A", "Zr": {"height_A": 0.94, "neighbours_A": {"O": [1.93, 2.08, 2.09, 2.26], "Cu": [2.55]}, "next_atom_beyond_those_A": 2.97, "Voronoi_volume_A3": 13.0, "from_the_nearest_Cu_site_A": 1.36, "Bader_charge_e": 2.39}, "Cu_atom_farthest_off_a_site": {"height_A": 0.44, "neighbours_A": {"O": [1.94, 1.95]}, "next_atom_beyond_those_A": 2.34, "Voronoi_volume_A3": 13.2, "from_the_nearest_Cu_site_A": 2.04}, "Zr_to_that_A": 4.31, "host_atoms_well_off_their_sites": 5, "over_the_lowest_form_eV": {"r²SCAN": 0.0}}, {"form": "B", "Zr": {"height_A": 1.0, "neighbours_A": {"O": [1.93, 1.98, 2.12, 2.31]}, "next_atom_beyond_those_A": 2.6, "Voronoi_volume_A3": 12.8, "from_the_nearest_Cu_site_A": 1.46, "Bader_charge_e": 2.38}, "Cu_atom_farthest_off_a_site": {"height_A": 0.54, "neighbours_A": {"O": [1.99, 2.05]}, "next_atom_beyond_those_A": 2.33, "Voronoi_volume_A3": 13.8, "from_the_nearest_Cu_site_A": 2.0}, "Zr_to_that_A": 4.72, "host_atoms_well_off_their_sites": 6, "over_the_lowest_form_eV": {"r²SCAN": 0.09}}, {"form": "C", "Zr": {"height_A": 0.95, "neighbours_A": {"O": [1.89, 2.06, 2.16, 2.36], "Cu": [2.56]}, "next_atom_beyond_those_A": 3.04, "Voronoi_volume_A3": 12.9, "from_the_nearest_Cu_site_A": 1.4, "Bader_charge_e": 2.37}, "Cu_atom_farthest_off_a_site": {"height_A": 0.55, "neighbours_A": {"O": [2.01, 2.04]}, "next_atom_beyond_those_A": 2.37, "Voronoi_volume_A3": 14.0, "from_the_nearest_Cu_site_A": 2.13}, "Zr_to_that_A": 3.43, "host_atoms_well_off_their_sites": 4, "over_the_lowest_form_eV": {"r²SCAN": 0.26}}, {"form": "D", "Zr": {"height_A": 0.96, "neighbours_A": {"O": [1.95, 2.17, 2.18, 2.22]}, "next_atom_beyond_those_A": 2.46, "Voronoi_volume_A3": 12.2, "from_the_nearest_Cu_site_A": 1.37, "Bader_charge_e": 2.39}, "Cu_atom_farthest_off_a_site": {"height_A": 0.55, "neighbours_A": {"O": [1.96, 1.99], "Cu": [2.39, 2.43, 2.44]}, "next_atom_beyond_those_A": 3.08, "Voronoi_volume_A3": 14.2, "from_the_nearest_Cu_site_A": 2.1}, "Zr_to_that_A": 3.29, "host_atoms_well_off_their_sites": 5, "over_the_lowest_form_eV": {"r²SCAN": 0.62}}, {"form": "E", "Zr": {"height_A": 0.86, "neighbours_A": {"O": [1.99, 2.07, 2.19, 2.33]}, "next_atom_beyond_those_A": 2.66, "Voronoi_volume_A3": 12.4, "from_the_nearest_Cu_site_A": 2.29, "Bader_charge_e": 2.29}, "host_atoms_well_off_their_sites": 5, "over_the_lowest_form_eV": {"r²SCAN": 1.4}}], "main_hops": [{"hop": 1, "between_forms": ["A", "one that isn't listed"], "atoms_that_move_A": [["Zr", 2.77], ["Cu", 2.34], ["O", 1.03], ["O", 0.86]], "Zr_at_the_top": {"height_A": 0.8, "neighbours_A": {"O": [1.92, 1.98]}, "next_atom_beyond_those_A": 2.32, "Voronoi_volume_A3": 14.6, "Bader_charge_e": 2.25}, "top_over_the_lowest_form_eV": {"r²SCAN": 1.92}}, {"hop": 2, "between_forms": ["C", "B"], "atoms_that_move_A": [["Zr", 3.06], ["Cu", 2.13], ["O", 0.97]], "Zr_at_the_top": {"height_A": 0.73, "neighbours_A": {"O": [1.95, 2.0, 2.22]}, "next_atom_beyond_those_A": 2.54, "Voronoi_volume_A3": 14.1, "Bader_charge_e": 2.28}, "top_over_its_two_ends_eV": {"r²SCAN": [1.74, 1.9]}, "top_over_the_lowest_form_eV": {"r²SCAN": 2.0}}, {"hop": 3, "between_forms": ["D", "E"], "atoms_that_move_A": [["Zr", 2.1], ["O", 1.47], ["O", 1.15], ["Cu", 0.96]], "Zr_at_the_top": {"height_A": 0.79, "neighbours_A": {"O": [2.06, 2.1, 2.23]}, "next_atom_beyond_those_A": 2.54, "Voronoi_volume_A3": 13.5, "Bader_charge_e": 2.23}, "top_over_its_two_ends_eV": {"r²SCAN": [2.03, 1.25]}, "top_over_the_lowest_form_eV": {"r²SCAN": 2.65}}], "lowest_route_along_[-101]": {"hops_in_a_repeat": 5, "repeat_A": {"[-101]": 5.06, "[1-21]": 0.0}, "highest_hop": 2, "migration_barrier_eV": {"r²SCAN": 2.0, "PBEsol": 1.96, "RPBE": 1.92}}, "lowest_route_along_[1-21]": {"hops_in_a_repeat": 6, "repeat_A": {"[-101]": 2.53, "[1-21]": 4.38}, "highest_hop": 3, "migration_barrier_eV": {"r²SCAN": 2.65, "PBEsol": 2.46, "RPBE": 2.69}}}], "result": {"in the perfect crystal": {"carried_in_r²SCAN_by": "Zr in place of Cu, with one Cu vacancy", "activation_energy_eV": {"r²SCAN": 1.55, "PBEsol": 1.67, "RPBE": 1.39}}, "along [-101]": {"carried_in_r²SCAN_by": "Zr as an interstitial, or on a site beside an interstitial Cu atom", "activation_energy_eV": {"r²SCAN": 2.39, "PBEsol": 2.5, "RPBE": 2.42}}, "along [1-21]": {"carried_in_r²SCAN_by": "Zr in place of Cu, with one Cu vacancy", "activation_energy_eV": {"r²SCAN": 2.9, "PBEsol": 2.64, "RPBE": 2.9}}, "segregation_energy_eV_negative_if_bound": {"r²SCAN": -4.72, "PBEsol": -4.65, "RPBE": -4.26}, "easiest_top_over_the_lowest_state_in_the_perfect_crystal_eV": {"r²SCAN": -2.33, "PBEsol": -2.15, "RPBE": -1.85}, "easiest_direction_less_the_perfect_crystal_eV": {"r²SCAN": 0.84, "PBEsol": 0.83, "RPBE": 1.03}, "agreement": "The methods agree on the sign. In r²SCAN, PBEsol and RPBE the activation energy is higher along the interface. They span 0.20 eV, or 19% of the largest.", "with_the_segregation_energy_counted": {"about": "That difference plus the segregation energy is the change in the activation energy of the flux of Zr, while it's dilute and in equilibrium with the perfect crystal. A strongly bound one soon fills its sites, and then gains less.", "easiest_direction_less_the_perfect_crystal_eV": {"r²SCAN": -3.88, "PBEsol": -3.82, "RPBE": -3.23}, "agreement": "The methods agree on the sign. In r²SCAN, PBEsol and RPBE that flux has a lower activation energy along the interface. They span 0.65 eV, or 17% of the largest."}, "log10_rates": {"about": "The common logarithm of (kT/h) exp(−E/kT), per second, with that activation energy as E. The prefactor is assumed, and entropies and correlation are left out, so it may be off by a few powers of ten.", "at_100_C": {"easiest direction": {"r²SCAN": -19.4, "PBEsol": -20.9, "RPBE": -19.8, "spread": 1.5}, "perfect crystal": {"r²SCAN": -8.0, "PBEsol": -9.7, "RPBE": -5.9, "spread": 3.8}}, "at_400_C": {"easiest direction": {"r²SCAN": -4.7, "PBEsol": -5.6, "RPBE": -5.0, "spread": 0.9}, "perfect crystal": {"r²SCAN": 1.5, "PBEsol": 0.6, "RPBE": 2.7, "spread": 2.1}}}}, "structures": {"of": "Zr as an interstitial, or on a site beside an interstitial Cu atom, at the interface, relaxed in r²SCAN", "cell_A": [[7.585, 4.3792, 0.0], [-7.585, 4.3792, 0.0], [0.9284, 1.6236, 25.1475]], "interface_at_z_A": 12.57, "symbols": "Si Si Si O O O O O O Cu Cu Cu Cu Cu Cu Cu Cu Cu Cu Cu Cu O O O O O O Si Si Si O O O O O O Si Si Si O O O O O O Si Si Si O O O O O O Si Si Si O O O O O O Cu Cu Cu Cu Cu Cu Cu Cu Cu Cu Cu Cu Cu Cu Cu Cu Cu Cu Cu Cu Cu Cu Cu Cu Cu Cu Cu Cu Cu Cu Cu Cu Cu Cu Cu Cu Cu Cu Cu Cu Cu Cu Cu Cu Cu Cu Cu Cu Cu Cu Cu Cu Cu Cu Cu Cu Cu Cu Cu Cu Cu Cu Cu Cu Cu Cu Cu Cu Cu Cu Cu Cu Cu Cu Cu Zr", "lowest_form_A": [[4.91, 5.27, 21.64], [2.38, 0.89, 21.64], [7.44, 0.89, 21.64], [4.43, 3.96, 22.44], [1.9, 8.34, 22.44], [6.96, -0.42, 22.44], [2.57, 2.06, 22.78], [7.63, 2.06, 22.78], [5.1, 6.44, 22.78], [5.28, -0.58, 23.81], [3.96, 1.52, 24.16], [1.36, 1.56, 24.25], [7.8, -0.66, 24.17], [6.41, 1.56, 24.25], [2.75, 3.8, 23.81], [1.43, 5.9, 24.16], [7.81, 3.8, 23.81], [5.28, 3.72, 24.17], [3.88, 5.94, 24.25], [2.75, 8.1, 24.17], [6.49, 5.9, 24.16], [2.37, 4.42, 13.65], [7.05, 3.97, 14.11], [5.1, -0.2, 13.44], [4.12, 2.18, 14.19], [2.07, 7.01, 14.31], [7.71, -2.18, 13.65], [4.97, 0.84, 14.66], [2.45, 5.55, 14.83], [7.52, 5.36, 14.71], [3.99, 5.6, 15.33], [1.59, 1.08, 15.17], [6.44, 1.24, 15.21], [4.04, 0.24, 15.86], [1.39, 5.03, 15.94], [6.57, 5.59, 16.0], [5.05, 5.39, 16.53], [2.62, 0.72, 16.44], [7.45, 0.91, 16.43], [4.7, 3.94, 17.16], [1.93, 8.27, 17.2], [6.94, -0.46, 17.11], [2.76, 2.1, 17.28], [7.48, 2.16, 17.45], [4.91, 6.55, 17.63], [3.58, 3.24, 18.11], [0.87, 7.58, 18.21], [5.96, -1.11, 18.21], [2.55, 4.34, 18.69], [7.52, 4.37, 18.79], [5.03, 0.06, 18.8], [4.37, 2.56, 19.33], [1.78, 6.83, 19.3], [6.92, -1.82, 19.3], [4.91, 1.18, 19.95], [2.37, 5.45, 19.88], [7.44, 5.54, 19.92], [3.82, 5.72, 20.53], [1.33, 1.38, 20.51], [6.38, 1.43, 20.55], [3.85, 0.63, 21.02], [1.29, 4.93, 20.95], [6.38, 5.02, 21.0], [5.55, -2.94, 0.98], [4.28, -0.78, 0.98], [1.77, -0.78, 1.05], [0.53, 1.46, 0.98], [6.83, -0.77, 1.05], [3.03, 1.43, 0.98], [1.75, 3.59, 0.97], [0.5, 5.81, 0.98], [5.59, 1.45, 0.99], [4.3, 3.6, 1.05], [3.06, 5.83, 0.99], [6.81, 3.6, 0.98], [6.85, 5.11, 3.02], [5.56, -1.46, 3.04], [3.06, 7.29, 3.06], [1.79, 0.73, 3.03], [0.53, 2.92, 3.06], [4.32, 0.72, 3.03], [3.04, 2.92, 3.04], [1.78, 5.1, 3.02], [6.84, 0.73, 3.04], [5.59, 2.92, 3.06], [4.31, 5.11, 3.03], [0.51, 7.29, 3.04], [0.54, 8.78, 5.07], [6.84, -2.16, 5.08], [4.33, 6.59, 5.09], [3.07, 0.02, 5.08], [1.81, 2.21, 5.08], [5.59, 0.02, 5.08], [4.33, 2.21, 5.07], [3.06, 4.4, 5.07], [0.52, 4.4, 5.08], [6.86, 2.21, 5.1], [5.6, 4.42, 5.07], [1.79, 6.58, 5.07], [1.81, 8.05, 7.09], [0.54, 1.52, 7.1], [5.6, 5.91, 7.15], [4.36, -0.68, 7.14], [3.1, 1.5, 7.1], [6.86, -0.68, 7.14], [5.61, 1.51, 7.13], [4.36, 3.71, 7.09], [1.8, 3.69, 7.1], [0.54, 5.87, 7.15], [6.88, 3.71, 7.12], [3.07, 5.88, 7.11], [3.1, 7.36, 9.13], [1.82, 0.78, 9.07], [6.9, 5.22, 9.17], [5.64, -1.36, 9.26], [4.38, 0.8, 9.2], [0.53, 3.01, 9.15], [6.84, 0.79, 9.24], [5.62, 3.0, 9.13], [3.12, 3.0, 9.08], [1.83, 5.16, 9.17], [0.56, 7.36, 9.14], [4.34, 5.18, 9.15], [4.38, 6.62, 11.15], [3.04, 0.14, 11.12], [0.58, 8.84, 11.15], [6.97, -2.08, 11.36], [5.59, 0.08, 11.47], [1.86, 2.26, 10.99], [0.58, 4.51, 11.21], [6.85, 2.29, 11.18], [4.34, 2.31, 11.18], [3.12, 4.46, 11.27], [1.89, 6.66, 11.14], [5.64, 4.52, 11.12], [5.51, 3.26, 13.1], [3.43, 7.66, 13.11], [0.65, 7.28, 13.01], [2.18, 2.51, 13.52]], "top_of_the_easiest_route_A": [[4.91, 5.27, 21.64], [2.38, 0.89, 21.64], [7.44, 0.89, 21.64], [4.43, 3.96, 22.44], [1.9, 8.34, 22.44], [6.96, -0.42, 22.44], [2.57, 2.06, 22.78], [7.63, 2.06, 22.78], [5.1, 6.44, 22.78], [5.28, -0.58, 23.81], [3.96, 1.52, 24.16], [1.36, 1.56, 24.25], [7.8, -0.66, 24.17], [6.41, 1.56, 24.25], [2.75, 3.8, 23.81], [1.43, 5.9, 24.16], [7.81, 3.8, 23.81], [5.28, 3.72, 24.17], [3.88, 5.94, 24.25], [2.75, 8.1, 24.17], [6.49, 5.9, 24.16], [2.62, 4.08, 13.41], [7.25, 5.22, 13.52], [5.32, -0.3, 13.83], [4.85, 2.38, 14.03], [2.25, 6.66, 13.66], [7.82, -1.66, 15.01], [5.34, 1.06, 14.78], [2.75, 5.32, 14.44], [7.85, 5.48, 15.03], [4.3, 5.52, 15.01], [1.8, 0.66, 15.27], [6.91, 1.17, 15.15], [4.36, 0.68, 16.01], [1.83, 5.05, 15.77], [6.74, 4.85, 16.01], [5.21, 5.34, 16.35], [2.84, 0.84, 16.53], [7.95, 0.97, 16.38], [4.59, 4.17, 17.25], [2.43, 8.46, 17.56], [7.34, -0.18, 17.33], [2.68, 2.31, 17.19], [8.0, 2.36, 17.18], [5.35, 6.76, 17.1], [3.53, 3.33, 18.12], [1.16, 7.71, 18.23], [6.19, -1.01, 18.09], [2.48, 4.36, 18.78], [7.65, 4.39, 18.75], [5.12, -0.0, 18.75], [4.38, 2.5, 19.21], [1.78, 6.86, 19.43], [6.93, -1.88, 19.22], [4.92, 1.14, 19.88], [2.37, 5.46, 19.96], [7.45, 5.52, 19.89], [3.84, 5.74, 20.53], [1.31, 1.41, 20.55], [6.38, 1.4, 20.54], [3.83, 0.63, 20.94], [1.32, 4.92, 21.04], [6.36, 5.01, 20.95], [5.52, -2.94, 0.98], [4.25, -0.78, 0.98], [1.75, -0.77, 1.06], [0.5, 1.46, 0.99], [6.8, -0.77, 1.05], [2.99, 1.45, 0.98], [1.72, 3.61, 0.98], [0.47, 5.82, 0.98], [5.56, 1.46, 1.0], [4.28, 3.61, 1.05], [3.03, 5.84, 1.0], [6.78, 3.6, 0.98], [6.79, 5.12, 3.02], [5.5, -1.45, 3.04], [2.99, 7.31, 3.08], [1.73, 0.75, 3.04], [0.47, 2.94, 3.06], [4.25, 0.74, 3.02], [2.98, 2.94, 3.04], [1.73, 5.12, 3.04], [6.79, 0.74, 3.04], [5.53, 2.93, 3.07], [4.26, 5.12, 3.04], [0.46, 7.31, 3.05], [0.45, 8.8, 5.08], [6.76, -2.14, 5.06], [4.24, 6.61, 5.09], [2.96, 0.06, 5.08], [1.72, 2.25, 5.09], [5.49, 0.04, 5.07], [4.24, 2.24, 5.08], [2.99, 4.44, 5.09], [0.45, 4.44, 5.09], [6.78, 2.22, 5.1], [5.52, 4.42, 5.08], [1.71, 6.62, 5.12], [1.69, 8.11, 7.17], [0.44, 1.55, 7.08], [5.49, 5.9, 7.12], [4.18, -0.64, 7.09], [2.95, 1.56, 7.14], [6.75, -0.64, 7.09], [5.49, 1.52, 7.11], [4.24, 3.73, 7.13], [1.72, 3.77, 7.12], [0.46, 5.92, 7.22], [6.78, 3.69, 7.12], [2.97, 5.93, 7.18], [2.92, 7.43, 9.27], [1.65, 0.86, 9.18], [6.77, 5.16, 9.07], [5.41, -1.33, 9.05], [4.18, 0.84, 9.13], [0.45, 3.08, 9.07], [6.73, 0.84, 9.18], [5.52, 3.0, 9.13], [2.95, 3.07, 9.19], [1.73, 5.25, 9.34], [0.47, 7.4, 9.33], [4.19, 5.2, 9.2], [4.25, 6.68, 11.18], [2.9, 0.3, 11.22], [0.38, 8.91, 11.35], [6.7, -2.08, 10.88], [5.42, 0.12, 11.17], [1.57, 2.35, 11.17], [0.36, 4.51, 11.22], [6.76, 2.29, 11.27], [4.3, 2.34, 11.09], [2.95, 4.46, 11.44], [1.73, 6.73, 11.58], [5.48, 4.51, 11.11], [6.06, 3.66, 13.29], [3.54, 7.94, 13.19], [3.06, 2.17, 13.07], [6.93, -1.35, 13.3]]}, "notes_on_the_results": {"doubts": ["For Zr in place of Cu, with one Cu vacancy, at the interface: at its highest point along [-101] the two sides have sheared by 0.4 Å, which one defect couldn't do to a wide interface, so that barrier may depend on the cell's width.", "For Zr in place of Cu, with one Cu vacancy, at the interface: at its highest point along [1-21] the two sides have sheared by 0.5 Å, which one defect couldn't do to a wide interface, so that barrier may depend on the cell's width.", "For Zr as an interstitial, or on a site beside an interstitial Cu atom, at the interface: in this narrow cell it can travel through its periodic image, by a closed row of displaced atoms or by leaving a part of itself behind, which is no lone defect's route. Such forms, and the hops whose proposed paths do so, were set aside. ", "For Zr as an interstitial, or on a site beside an interstitial Cu atom, at the interface: at its highest point along [-101] the two sides have sheared by 0.4 Å, which one defect couldn't do to a wide interface, so that barrier may depend on the cell's width."]}, "run_times": ["search for forms and paths on the learned potential PET-MAD, 31 runs (107 to 139 atoms): 2 to 4,413 s each on 8 vCPUs (AMD EPYC, Intel Xeon).", "search for forms and paths on the learned potential PET-MAD, 4 runs (137 to 139 atoms): 1,597 to 5,207 s each on 16 vCPUs (AMD EPYC, Intel Xeon).", "force constants on the learned potential PET-MAD, from which DFT's optimiser starts, 22 runs (137 to 139 atoms): 36 to 271 s each on 8 vCPUs (AMD EPYC, Intel Xeon).", "r²SCAN relaxations of forms, paths and saddles in the DFT code, 30 runs (137 to 139 atoms): 18 to 256 s each on one H100.", "r²SCAN single point, with a search for lower electronic states, in the DFT code, 22 runs (107 to 139 atoms): 38 to 76 s each on one H100.", "PBEsol stresses of the perfect crystal, for its lattice, in the DFT code (1 atoms): 4 s on 16 vCPUs (AMD EPYC).", "PBEsol single point, with a search for lower electronic states, in the DFT code, 11 runs (107 to 139 atoms): 25 to 36 s each on one H100.", "RPBE stresses of the perfect crystal, for its lattice, in the DFT code (1 atoms): 5 s on 16 vCPUs (AMD EPYC).", "RPBE single point, with a search for lower electronic states, in the DFT code, 11 runs (107 to 139 atoms): 26 to 35 s each on one H100.", "r²SCAN single point, with a search for lower electronic states, in the DFT code (138 atoms): 46 s on one H200.", "PBEsol single point, with a search for lower electronic states, in the DFT code (138 atoms): 27 s on one H200.", "RPBE single point, with a search for lower electronic states, in the DFT code (138 atoms): 26 s on one H200.", "r²SCAN relaxations of forms, paths and saddles in the DFT code, 5 runs (107 to 108 atoms): 191 to 524 s each on 8 vCPUs (AMD EPYC 9755).", "r²SCAN single point, with a search for lower electronic states, in the DFT code (108 atoms): 441 s on 16 vCPUs (AMD EPYC).", "PBEsol single point, with a search for lower electronic states, in the DFT code (108 atoms): 281 s on 16 vCPUs (AMD EPYC).", "RPBE single point, with a search for lower electronic states, in the DFT code (108 atoms): 298 s on 16 vCPUs (AMD EPYC)."]}